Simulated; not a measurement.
{"material": "amorphous SiO₂/largely crystalline HfO₂ with an oxide layer of 50% La and 50% Li", "family": "dipole layers between amorphous silica and largely crystalline hafnia", "design": {"dopant": "La", "codopant": "Li", "share": 50}, "added_cations_1e14_per_cm2": {"La": 3.63, "Li": 3.63}, "method": "Learned potentials made this structure. NEP89 quenched the two films, and PET-MAD relaxed them, and then, with every mass set to 25 u, melted the middle of the stack at 5000 K, held it at 3200 K for 4.5 ps, cooled it to 1400 K in 9 ps and then to 100 K, and relaxed it. r²SCAN at 500 eV (PAW, Γ point, dipole correction) then relaxed it for up to 12 steps, towards 0.12 eV/Å. Atoms tagged 0 stayed where the potentials put them, and those tagged 2 moved as one body. The undoped stacks' and crystalline oxides' values were calculated beforehand in the DFT code, with the same PAW files. A threshold shift is the vacuum step of a blank, which is the same stack with a layer of HfO₂, less this stack's.", "check_against_measurements": "This method missed its check: for six elements, differences between mean shifts were 0.32 V off, where 0.25 was allowed and predicting no change gives 0.44. That supports a large change's direction, and not its size. The other quantities are unchecked. No measured shift was compared for Li.", "limits": "There is no silicon channel, gate metal or fixed charge, and the layer was put at the interface by hand. The potentials have no explicit long-range electrostatics. PET-MAD's energies favour large dipoles more than r²SCAN's do, so it probably exaggerates differences between layers. The slab's free faces can set its gap. The melt's height is fixed by an assumed volume for each oxide, which the added thickness mostly repeats.", "note": "This is one small glass. Its step scatters from glass to glass by 0.6 to 1.2 V, depending on the layer, so only the mean of many is a prediction. A state's shares are as the DFT code divides it among the atoms, and another division would give other shares.", "zero_of_the_shifts": "The blank only adds HfO₂ to HfO₂, which should shift nothing, yet its vacuum step lies 0.26 ± 0.05 V from that of the stack with no layer, for an unknown cause. So the zero of these shifts is unsure by about that much, and those from the blank were mostly more negative than the measured ones.", "threshold_shift_of_all_cells_V": {"mean": -0.989, "standard_error": 0.079, "cells": 128, "mean_from_the_stack_with_no_layer": -0.724}, "r2SCAN": {"vacuum_step_hafnia_less_silica_eV": 0.264, "slab_gap_eV": 3.438, "highest_filled_state_shares": {"O": 0.95, "Si": 0.0, "Hf": 0.05, "La": 0.0, "Li": 0.0}, "lowest_empty_state_shares": {"O": 0.51, "Si": 0.05, "Hf": 0.14, "La": 0.29, "Li": 0.01}, "threshold_shift_V": -1.032, "largest_force_left_eV_per_angstrom": 0.063, "dopants": {"La": {"effective_coordination_number": 4.77, "oxygen_bond_angstrom": 2.38, "share_of_its_oxygens_on_Si": 0.29, "share_of_its_oxygens_on_Hf": 0.76}, "Li": {"effective_coordination_number": 2.76, "oxygen_bond_angstrom": 1.913, "share_of_its_oxygens_on_Si": 0.67, "share_of_its_oxygens_on_Hf": 0.5}}, "Si_O_Si_bridges": 41, "oxygens_on_one_Si": 14, "O_O_bonds": 0}, "structure_from_the_learned_potentials": {"cell_angstrom": [10.5, 10.5, 29.0], "elements": "O Si Si O O Si Si O O Si O O O O O O Si Si O O O O O Si O O O O O Si O O Si Si Si O O O O O Si O Si O O Si O Si O O O O O O Si Si Si O Si O Si O O O O O Si Si Si O O O O O Hf O O O O O Hf O Hf O Hf O O O O Hf O O O O O Hf O Hf Hf O Hf O O Hf Hf O O O O Hf O O Hf O O Hf Hf O Hf Hf O Hf Hf O O O Hf O O O O Hf O Hf O O Hf Hf O O O O O O La Li Li O O O La La O O La O O O Li Li", "tags": "1000100101101101111100110000111110100111001011001001100111001011001001112222122121212212112222211222212112121122122112121111112121122112221111111111111111111111", "positions_angstrom": [[2.982, 2.032, 10.544], [0.858, 0.258, 6.787], [0.683, 7.931, 6.439], [0.767, 7.976, 8.069], [7.608, 2.238, 15.778], [5.648, 7.048, 6.693], [1.409, 3.101, 6.852], [3.873, 9.412, 14.529], [6.904, 7.275, 5.641], [3.732, 1.23, 11.701], [7.058, 10.218, 15.25], [8.52, 2.298, 8.314], [3.843, 2.1, 13.077], [6.74, 1.476, 13.372], [2.857, 6.079, 8.158], [5.238, 0.683, 11.421], [3.88, 8.369, 13.29], [6.526, 1.246, 14.984], [8.891, 7.908, 11.271], [1.834, 8.801, 10.401], [10.346, 3.455, 6.594], [1.143, 9.414, 5.905], [2.687, 0.064, 12.099], [9.3, 9.44, 11.272], [4.306, 6.373, 6.037], [8.108, 4.556, 7.093], [7.948, 8.412, 7.726], [8.141, 2.042, 5.841], [9.495, 3.366, 10.456], [8.141, 2.916, 9.798], [9.709, 3.318, 14.466], [1.743, 5.787, 10.661], [5.395, 7.873, 10.682], [8.178, 8.204, 6.105], [6.804, 0.92, 11.859], [1.36, 10.481, 8.31], [1.685, 6.778, 5.911], [4.239, 2.211, 8.172], [6.181, 9.016, 9.719], [2.243, 8.22, 12.961], [8.206, 0.493, 6.395], [6.148, 6.028, 7.842], [8.304, 3.688, 15.232], [6.993, 0.261, 7.49], [4.36, 6.1, 16.36], [1.669, 9.335, 11.921], [1.627, 2.932, 8.439], [8.802, 3.104, 6.918], [9.95, 9.696, 9.803], [5.395, 8.51, 7.423], [6.852, 3.969, 9.344], [8.754, 5.491, 11.998], [4.23, 6.892, 10.128], [9.749, 0.4, 6.909], [2.838, 5.842, 6.564], [3.178, 2.841, 9.118], [8.136, 6.521, 10.976], [6.518, 6.784, 11.173], [6.639, 9.308, 8.158], [1.596, 1.596, 6.219], [3.599, 3.632, 13.624], [2.412, 4.269, 6.279], [4.739, 8.677, 11.929], [7.264, 1.955, 10.723], [9.667, 7.594, 5.915], [8.064, 9.692, 5.4], [3.038, 5.812, 9.731], [0.899, 9.18, 9.16], [7.376, 5.182, 8.41], [8.319, 6.075, 9.392], [1.954, 3.719, 13.78], [3.718, 4.307, 9.761], [4.746, 6.5, 21.789], [4.416, 8.249, 23.6], [3.267, 10.0, 23.174], [7.225, 4.75, 23.553], [2.582, 2.615, 16.539], [9.669, 8.253, 23.597], [7.267, 10.003, 21.594], [8.3, 0.497, 18.381], [0.604, 1.25, 22.067], [4.529, 4.629, 12.771], [5.86, 4.749, 22.075], [1.554, 0.758, 14.612], [3.27, 2.999, 23.171], [1.972, 4.755, 23.55], [6.441, 6.306, 18.004], [7.273, 6.494, 21.592], [7.43, 8.663, 17.693], [2.328, 9.839, 19.446], [4.743, 3.0, 21.781], [4.742, 10.002, 21.789], [9.994, 6.503, 21.784], [1.971, 1.25, 23.54], [9.668, 4.755, 23.6], [5.496, 5.523, 14.617], [0.157, 2.933, 17.036], [8.523, 6.5, 23.177], [5.858, 1.252, 22.078], [9.666, 1.246, 23.595], [8.522, 3.001, 23.182], [6.773, 6.965, 15.385], [2.018, 3.004, 21.587], [3.97, 1.296, 17.474], [3.405, 4.518, 17.111], [7.274, 3.0, 21.596], [10.271, 0.366, 16.605], [9.994, 3.004, 21.792], [4.707, 3.134, 17.918], [8.505, 9.888, 16.549], [9.988, 10.0, 21.779], [7.227, 8.25, 23.546], [10.245, 4.644, 18.142], [2.018, 9.997, 21.587], [2.022, 6.499, 21.587], [10.068, 1.49, 18.358], [5.134, 6.518, 19.425], [4.412, 1.254, 23.6], [8.095, 6.788, 16.972], [3.27, 6.499, 23.175], [1.543, 5.48, 17.437], [6.704, 10.011, 19.322], [0.995, 2.505, 15.235], [0.102, 9.643, 12.29], [0.725, 4.888, 19.908], [8.596, 4.687, 16.536], [0.609, 4.754, 22.073], [5.035, 1.309, 15.567], [1.975, 8.252, 23.544], [9.19, 3.142, 19.072], [9.51, 6.436, 18.306], [8.521, 9.999, 23.176], [7.224, 1.254, 23.555], [1.83, 6.531, 19.39], [7.132, 4.37, 14.379], [4.414, 4.746, 23.594], [0.608, 8.254, 22.069], [5.856, 8.251, 22.075], [9.46, 8.266, 16.015], [6.07, 1.253, 19.983], [5.841, 4.79, 20.069], [5.366, 10.296, 17.843], [3.365, 1.07, 19.364], [2.522, 10.083, 17.357], [1.276, 9.311, 15.606], [3.559, 0.752, 14.426], [5.252, 4.7, 11.027], [3.497, 5.335, 19.046], [7.985, 10.276, 11.75], [5.911, 8.306, 19.996], [0.259, 4.527, 11.873], [5.191, 8.414, 16.337], [3.404, 7.946, 19.103], [4.198, 3.962, 15.112], [6.877, 3.166, 19.034], [0.732, 0.777, 19.72], [0.932, 8.302, 19.849], [4.482, 7.044, 13.882], [3.379, 2.772, 20.236], [5.921, 1.97, 7.955]]}, "structure_after_r2SCAN": {"cell_angstrom": [10.5, 10.5, 29.0], "elements": "O Si Si O O Si Si O O Si O O O O O O Si Si O O O O O Si O O O O O Si O O Si Si Si O O O O O Si O Si O O Si O Si O O O O O O Si Si Si O Si O Si O O O O O Si Si Si O O O O O Hf O O O O O Hf O Hf O Hf O O O O Hf O O O O O Hf O Hf Hf O Hf O O Hf Hf O O O O Hf O O Hf O O Hf Hf O Hf Hf O Hf Hf O O O Hf O O O O Hf O Hf O O Hf Hf O O O O O O La Li Li O O O La La O O La O O O Li Li", "tags": "1000100101101101111100110000111110100111001011001001100111001011001001112222122121212212112222211222212112121122122112121111112121122112221111111111111111111111", "positions_angstrom": [[3.093, 1.96, 10.474], [0.858, 0.258, 6.787], [0.683, 7.931, 6.439], [0.767, 7.976, 8.069], [7.905, 2.061, 15.662], [5.648, 7.048, 6.693], [1.409, 3.101, 6.852], [4.071, 9.188, 14.518], [6.904, 7.275, 5.641], [3.841, 1.112, 11.605], [7.434, 10.069, 15.034], [8.52, 2.298, 8.314], [4.008, 1.932, 12.994], [6.873, 1.428, 13.27], [2.857, 6.079, 8.158], [5.336, 0.548, 11.318], [4.014, 8.171, 13.268], [6.822, 1.072, 14.863], [8.974, 7.868, 11.213], [1.841, 8.698, 10.361], [10.346, 3.455, 6.594], [1.143, 9.414, 5.905], [2.8, -0.056, 11.962], [9.385, 9.392, 11.27], [4.306, 6.373, 6.037], [8.108, 4.556, 7.093], [7.948, 8.412, 7.726], [8.141, 2.042, 5.841], [9.5, 3.329, 10.476], [8.157, 2.907, 9.793], [9.993, 3.131, 14.308], [1.813, 5.685, 10.689], [5.474, 7.784, 10.662], [8.178, 8.204, 6.105], [6.882, 0.842, 11.777], [1.36, 10.481, 8.31], [1.685, 6.778, 5.911], [4.222, 2.195, 8.055], [6.223, 8.953, 9.708], [2.357, 8.133, 12.934], [8.206, 0.493, 6.395], [6.148, 6.028, 7.842], [8.594, 3.505, 15.098], [6.993, 0.261, 7.49], [4.76, 5.824, 16.254], [1.76, 9.236, 11.888], [1.627, 2.932, 8.439], [8.802, 3.104, 6.918], [9.982, 9.716, 9.798], [5.395, 8.51, 7.423], [6.852, 3.969, 9.344], [8.871, 5.474, 11.982], [4.293, 6.815, 10.116], [9.749, 0.4, 6.909], [2.838, 5.842, 6.564], [3.203, 2.804, 9.065], [8.232, 6.478, 10.95], [6.609, 6.705, 11.134], [6.639, 9.308, 8.158], [1.596, 1.596, 6.219], [3.844, 3.478, 13.516], [2.412, 4.269, 6.279], [4.857, 8.57, 11.932], [7.276, 1.878, 10.621], [9.667, 7.594, 5.915], [8.064, 9.692, 5.4], [3.076, 5.758, 9.724], [0.899, 9.18, 9.16], [7.376, 5.182, 8.41], [8.373, 6.039, 9.359], [2.206, 3.596, 13.726], [3.762, 4.259, 9.679], [5.283, 6.213, 21.652], [4.952, 7.962, 23.463], [3.804, 9.713, 23.037], [7.761, 4.463, 23.417], [2.932, 2.339, 16.409], [10.206, 7.966, 23.46], [7.804, 9.716, 21.458], [8.727, 0.3, 18.235], [1.14, 0.963, 21.931], [4.764, 4.436, 12.618], [6.397, 4.462, 21.939], [1.851, 0.571, 14.434], [3.807, 2.712, 23.035], [2.509, 4.468, 23.413], [6.835, 6.157, 17.802], [7.81, 6.207, 21.456], [7.837, 8.478, 17.504], [2.787, 9.567, 19.321], [5.28, 2.713, 21.644], [5.278, 9.716, 21.653], [10.531, 6.216, 21.647], [2.508, 0.963, 23.403], [10.205, 4.468, 23.464], [5.779, 5.365, 14.473], [0.523, 2.774, 16.915], [9.06, 6.213, 23.04], [6.395, 0.965, 21.942], [10.203, 0.959, 23.459], [9.058, 2.714, 23.045], [7.052, 6.816, 15.196], [2.555, 2.717, 21.451], [4.345, 1.031, 17.364], [3.802, 4.237, 16.994], [7.81, 2.714, 21.459], [10.621, 0.254, 16.416], [10.531, 2.717, 21.655], [5.098, 2.86, 17.795], [8.855, 9.749, 16.36], [10.524, 9.713, 21.642], [7.764, 7.963, 23.409], [10.635, 4.473, 18.032], [2.555, 9.71, 21.45], [2.559, 6.212, 21.451], [10.492, 1.287, 18.236], [5.622, 6.242, 19.305], [4.949, 0.968, 23.463], [8.476, 6.609, 16.748], [3.807, 6.212, 23.038], [1.974, 5.235, 17.337], [7.181, 9.732, 19.192], [1.306, 2.284, 15.132], [0.2, 9.564, 12.272], [1.162, 4.655, 19.762], [8.94, 4.5, 16.373], [1.146, 4.467, 21.936], [5.345, 1.061, 15.466], [2.511, 7.965, 23.407], [9.628, 2.933, 18.957], [9.887, 6.265, 18.08], [9.058, 9.712, 23.039], [7.761, 0.967, 23.418], [2.349, 6.246, 19.275], [7.414, 4.184, 14.258], [4.951, 4.459, 23.458], [1.144, 7.967, 21.932], [6.393, 7.964, 21.939], [9.818, 8.133, 15.797], [6.537, 0.956, 19.86], [6.381, 4.529, 19.907], [5.803, 10.079, 17.73], [3.821, 0.791, 19.27], [2.95, 9.831, 17.226], [1.592, 9.117, 15.481], [3.842, 0.568, 14.361], [5.352, 4.602, 10.866], [3.979, 5.046, 18.932], [8.073, 10.225, 11.709], [6.407, 8.027, 19.855], [0.326, 4.394, 11.951], [5.472, 8.174, 16.342], [3.91, 7.682, 18.876], [4.516, 3.748, 14.974], [7.32, 2.839, 18.887], [1.183, 0.496, 19.537], [1.443, 8.011, 19.724], [4.555, 6.79, 13.782], [3.935, 2.504, 20.112], [5.926, 1.962, 7.966]]}, "run_times": ["melt and quench of 2 cells with the learned potential PET-MAD, 64 runs (160 atoms): 3,018 to 5,734 s each on 4 vCPUs (AMD EPYC, Intel Xeon).", "r²SCAN relaxation, 128 runs (160 atoms): 147 to 932 s each on 16 vCPUs (AMD EPYC, Intel Xeon).", "HSE06 single point, 4 runs (160 atoms): 391 to 880 s each on 16 vCPUs (AMD EPYC, Intel Xeon)."]}